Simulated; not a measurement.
{"formula": "Ga", "space_group": "Cmcm", "property": "Raman spectrum", "method": {"name": "harmonic modes at Γ, from force constants by perturbation theory in r²SCAN", "program": "The DFT code, with our own scripts for the modes and their symmetries", "known_error": "In our tests on 8 metals, half of 23 measured Raman lines were met within 2.1%, but three were 13 to 15% off."}, "notes": ["The lines' areas aren't calculated.", "The k-points can move a metal's low modes far: in our tests a denser mesh raised one by half in one metal, and made a large imaginary one real in another."], "caution": "Some of these results are doubtful; see the notes after them.", "structure": {"cell": {"a": 2.737, "b": 7.925, "c": 3.344}, "sites": [["Ga", "4c", 0, 0.1338, 0.25]], "relaxed_in": "r²SCAN", "starting_structure": "a calculated one from the Materials Project"}, "values": {"lines_allowed_by_symmetry": 3, "strongest_line_cm-1": null, "strongest_line_percent_of_area": null, "strongest_line_efficiency_1e-9_per_cm_per_sr": null, "total_efficiency_1e-9_per_cm_per_sr": null, "lines": [{"frequency_cm-1": 53, "symmetry": "B1g"}, {"frequency_cm-1": 121, "symmetry": "B3g"}, {"frequency_cm-1": 188, "symmetry": "Ag"}], "optical_modes_by_where_symmetry_allows_them": {"Raman": "Ag + B1g + B3g"}}, "ground_state": {"method": "r²SCAN", "program": "dft", "energy_above_hull_meV_per_atom": 81, "magnetic_order": "none"}, "notes_on_the_results": {"notes": ["In r²SCAN the crystal has no gap, so any laser would be in resonance.", "A separate calculation of its harmonic spectrum, by frozen waves, found no imaginary mode at its own wavevectors.", "The remaining notes are on the crystal's structure and ground state.", "Another structure of this formula, a measured one (COD 9008085) in space group Cmce, lies 80 meV per atom below the crystal."]}, "run_times": {"this_property": ["r²SCAN DFPT Γ-point phonons with their ground state (2 atoms, 5,616 k-points): 1.9 min on 16 vCPUs (Intel Xeon)."]}}